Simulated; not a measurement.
{"formula": "RbBaTaS4", "space_group": "Pnma", "property": "surface energy and band edges", "of": {"face": "(0 0 1)", "termination": "Ba, with 2 S at 0.16 Å beneath it as cut"}, "method": {"name": "r²SCAN+rVV10 on a slab, with HSE06 for the band edges that are marked so", "program": "dft", "known_error": "In our tests on ten faces, ionisation energies were on average 0.4 eV off in HSE06 and 0.8 in r²SCAN, and up to 1.1 and 1.7 too low (MgO), and seven faces' affinities 0.3 and 0.4 eV off on average, and up to 0.9 and 1.2; the surface energy is untested."}, "notes": ["The cut breaks 9.2 Ba–S (3.24 to 3.29 Å) and 6.1 Rb–S (3.97 Å) bonds per nm², for the two new faces together.", "The slab is bare and stoichiometric. A learned potential (PET-OMat) chose its cut and starting positions, from which r²SCAN+rVV10 relaxed it, with its middle held. A reconstruction may have been missed.", "The values leave out spin–orbit coupling.", "The remaining notes are on the crystal's structure and ground state.", "The gap in r²SCAN+rVV10 is typically 20 to 30% too narrow, by our tests."], "values": {"surface_energy_J_per_m2": 0.36, "ionisation_energy_eV": 5.01, "electron_affinity_eV": 2.24, "ionisation_energy_hse06_eV": 5.34, "electron_affinity_hse06_eV": 1.96, "gap_at_face_eV": 2.77, "tensile_surface_stress_averaged_over_directions_N_per_m": 0.0, "outer_atoms_move_out_from_slab_middle_A": {"Ba": -0.28}}, "structure": {"cell": {"a": 9.342, "b": 7.019, "c": 12.456}, "sites": [["Rb", "4c", 0.1358, 0.25, 0.0897], ["Ba", "4c", 0.4792, 0.25, 0.8245], ["Ta", "4c", 0.2306, 0.25, 0.4211], ["S", "4c", 0.3065, 0.25, 0.5941], ["S", "4c", 0.4878, 0.25, 0.0863], ["S", "8d", 0.1826, 0.0099, 0.8375]], "relaxed_in": "r²SCAN+rVV10", "starting_structure": "a calculated one from the Materials Project", "slab": {"atoms": 56, "thickness_A": 24.9, "surface_cell": {"a": 7.02, "b": 9.34, "gamma": 90.0}}}, "ground_state": {"method": "r²SCAN+rVV10", "program": "dft", "energy_above_hull_meV_per_atom": 0, "magnetic_order": "none"}, "run_times": {"this_property": ["The learned potential PET-OMat, first guess at the structure, which DFT may not use (28 atoms): 17 s on 4 vCPUs (AMD EPYC).", "The learned potential PET-OMat, screening and relaxations of candidate slabs, 4 runs (at most 128 atoms): from 95 s (1 face) to 16 min (13 faces) on 16 vCPUs (AMD EPYC), summing to 26 min.", "r²SCAN+rVV10 relaxation in a fixed cell, 8 runs (6 k-points, cell with vacuum): from 26 s (28 atoms, 5 steps) to 2.1 min (56 atoms, 10 steps) on 16 vCPUs, summing to 9.6 min.", "r²SCAN+rVV10 single point, 12 runs: from 13 s (28 atoms, 24 k-points) to 61 s (84 atoms, 6 k-points, cell with vacuum) on 16 vCPUs (Intel Xeon), summing to 5.5 min.", "r²SCAN+rVV10 single point, 3 runs (28 atoms): from 31 s (18 k-points) to 36 s (4 k-points, cell with vacuum) on 4 vCPUs (Intel Xeon), summing to 1.7 min.", "r²SCAN+rVV10 single point with band energies, 4 runs (bands at 14 k-points, cell with vacuum): from 85 s (56 atoms, 9 k-points) to 3.3 min (84 atoms, 6 k-points) on 16 vCPUs (Intel Xeon), summing to 7.9 min.", "r²SCAN+rVV10 single point with band energies, 2 runs (28 atoms, bands at 1 k-point): 31 s (12 k-points) and 38 s (18 k-points) on 4 vCPUs (Intel Xeon).", "HSE06 single point with band energies (28 atoms, 12 k-points, bands at 3 k-points): 56 s on 32 vCPUs (Intel Xeon).", "HSE06 single point, 4 runs (cell with vacuum): from 47 s (28 atoms, 4 k-points) to 66 s (56 atoms, 2 k-points) on 16 vCPUs (Intel Xeon), summing to 4.0 min.", "Together these used 15 vCPU-hours.", "These runs were for 4 cuts of its faces together."]}}